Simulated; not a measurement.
{"formula": "BiPd2O4", "space_group": "P-1", "property": "band gap", "method": {"name": "HSE06, without phonons or spin–orbit coupling, but for the values that name the coupling", "program": "dft", "known_error": "We have no test on such crystals, and in our tests on nine compounds of Pd, Pt or Ir without moments, none an oxide, fluoride or chloride, HSE06 missed the measured gap by 0.3 eV on average, either way."}, "notes": ["HSE06's band edges were sought on its k-mesh, at points where the ground state's bands lie at or near their edges, and where its own levels pointed to a narrower gap. So a place that symmetry doesn't fix is usually taken from those bands, and is only rough.", "The change that spin–orbit coupling makes to the gap is from HSE06 made self-consistent with it.", "Coordinates of k are in the reciprocal axes of the conventional cell."], "caution": "Some of these results are doubtful; see the notes after them.", "structure": {"cell": {"a": 5.735, "b": 6.07, "c": 6.44, "alpha": 114.6, "beta": 95.96, "gamma": 111.5}, "sites": [["Bi", "2i", 0.3594, 0.7409, 0.6488], ["Pd", "1a", 0, 0, 0], ["Pd", "1b", 0, 0, 0.5], ["Pd", "1c", 0, 0.5, 0], ["Pd", "1e", 0.5, 0.5, 0], ["O", "2i", 0.0172, 0.3676, 0.2445], ["O", "2i", 0.141, 0.8962, 0.2273], ["O", "2i", 0.3355, 0.3615, 0.6462], ["O", "2i", 0.3746, 0.1456, 0.9916]], "relaxed_in": "r²SCAN", "starting_structure": "a calculated one from the Materials Project"}, "values": {"band_gap_eV": 0.51, "gap_type": "indirect, but nearly direct", "valence_top_at": "Γ", "conduction_bottom_at": "near k = (0, −0.49, 0.49)", "least_direct_gap_eV": 0.53, "least_direct_gap_at": "near k = (0, −0.49, 0.49)", "band_gap_with_spin_orbit_eV": 0.51, "least_direct_gap_with_spin_orbit_eV": 0.52}, "ground_state": {"method": "r²SCAN", "program": "dft", "energy_above_hull_meV_per_atom": 0, "band_gap_eV": 0.0, "band_gap_with_spin_orbit_eV": 0.0, "magnetic_order": "none"}, "notes_on_the_results": {"notes": ["The structure was relaxed as a metal's, since r²SCAN leaves it no gap.", "In so narrow a gap the coupling may have inverted the bands, which this calculation doesn't check."]}, "run_times": {"this_property": ["HSE06 single point with band energies, 10 runs (14 atoms): from 16 s (36 k-points, bands at 6 k-points) to 70 s (100 k-points, bands at 15 k-points) on 16 vCPUs, summing to 5.7 min.", "HSE06 single point, 3 runs (14 atoms): from 45 s (36 k-points) to 2.5 min (100 k-points) on 16 vCPUs (AMD EPYC), summing to 4.5 min.", "HSE06+SOC single point with band energies, 2 runs (14 atoms, 4×4×4 k-mesh): 3.0 min (bands at 2 k-points) and 3.0 min (bands at 7 k-points) on 32 vCPUs (AMD EPYC).", "Together these used 5.9 vCPU-hours."]}}